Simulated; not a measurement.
{"material": "A free film of polar orthorhombic (Pca2₁) Hf0.5Zr0.5O2 with (100) faces, 6 layers of cations thick, at its crystal's own lattice, with 1 × (3 O replaced by 2 N) on each face of the cell", "series": ["A free film of polar orthorhombic (Pca2₁) Hf0.5Zr0.5O2 with (100) faces, 6 layers of cations thick, at its crystal's own lattice, with both faces ended alike. What changes is the ending.", "A free film of a compound in the phase polar orthorhombic (Pca2₁) with (100) faces, 6 layers of cations thick, at its crystal's own lattice, with 1 × (3 O replaced by 2 N) on each face of the cell. What changes is the compound.", "A free film of Hf0.5Zr0.5O2 with faces that come from the fluorite cube's {100}, 6 layers of cations thick, at its crystal's own lattice, with 1 × (3 O replaced by 2 N) on each face of the cell. What changes is the phase and its face."], "method": "Plane-wave PAW DFT in VASP 6.6.1, with static nuclei and a 600 eV cutoff, on a neutral periodic film of Zr6Hf6O18N4 with 14 Å of vacuum and a dipole correction. It was cut from the crystal's r²SCAN+rVV10 structure (indexed on a cell of 5.248, 5.039 and 5.061 Å at 90.0°, 90.2° and 90.0°), with a face of 5.039 × 5.061 Å at 90.0°. Hf and Zr fill alternate planes, which cross the film. Energies are on a 2×2 k-mesh that is shifted off Γ. Levels are on a 2×2 one with Γ, which can miss a band's edge, and so are HSE06's energies, as differences from r²SCAN+rVV10's. One-shot HSE06 is HSE06's energy and levels on r²SCAN+rVV10's orbitals, without self-consistency. There is no vibrational energy, substrate or electrode. The learned potential PET-MAD, with an electrostatic term of ours, relaxed 1162 arrangements of a face on 1 cut of the crystal, with the inside held, and then 34 whole films. It also relaxed 2 starts made from the forms that like films take at another thickness or strain, in a smaller cell or in a like compound, or from its own with Hf and Zr exchanged. This film comes from such a start. With steps from PET-MAD, r²SCAN+rVV10 relaxed 6 structures, and this is the lowest that keeps the phase. The others ended +0.71, +0.78, +0.80, +0.90 and +0.93 eV from it. No larger cell was searched, and no other phase unless this film or a like one fell into it. Every atom was free, with no symmetry. The other functionals' values are single points on that structure and on its crystal's. By our own marks, a film keeps its phase if at most a twentieth of its middle layers' bonds break, as few are new, and as vectors they lie within 0.35 Å of the crystal's on average. A bond that moves by over 1.2 Å counts as broken.", "known_errors": ["We have no measured energy for this sort of ending.", "The crystals' ionisation energies in HSE06, one-shot or self-consistent, against 9 from photoemission on oxides and GaN: 7% off on average (our mark is 10%), and 3 are too large in size; the changes between them are 71% off (mark 50%), and 24 of 27 go the right way. This missed our marks.", "A search with twice the effort, from another seed, found a lower form, by over 0.02 J/m², in 3 of 34 films with an ending or moved ions that keep their phase. The largest gain was 0.09 J/m², or 8% of their mean surface energy.", "The records give the forms so found, but a film with no such start may have missed as much.", "In PBEsol, Quantum ESPRESSO's energies for each area differ from VASP's by 1.1% on average, in 82 of our bare films.", "On average over the 306 of our bare Hf0.5Zr0.5O2 films that had both, one-shot HSE06 differs from self-consistent HSE06 by 0.2% in the energy for each area, +0.05 eV (+0.6%) in the ionisation energy and +0.13 eV (+2.4%) in the gap."], "doubts": ["Some of these results are doubtful; see the notes after them."], "thickness_at_the_crystal's_density_nm": 1.57, "r²SCAN+rVV10_phase": "Of the 42 bonds that its middle has as cut, it has broken 0, and it has made 0 new. As vectors they lie 0.12 Å from the crystal's. The coordination there is 6.8. So it keeps its phase.", "energies": {"about": "The film's energy over that of its crystal and the gases, for the area of its two faces, so it's their mean. The cell takes up 4 NH3 and gives off 6 H2O, as free molecules at 0 K.", "surface_energy_J_per_m2": {"r²SCAN+rVV10": 5.3, "r²SCAN": 4.978, "PBEsol": 4.544, "LDA": 5.049, "one-shot HSE06": 4.517, "HSE06": 4.514, "spread_as_percent_of_the_main_value": 15}, "the_compound's_usual_phase": "monoclinic (P2₁/c)", "the_film's_energy_over_that_phase's_crystal_and_the_gases_meV_per_cation": {"r²SCAN+rVV10": 1444.7, "r²SCAN": 1375.4, "PBEsol": 1260.7, "LDA": 1382.8, "one-shot HSE06": 1264.6, "HSE06": 1264.0}, "its_own_crystal's_part_of_that_meV_per_cation": {"r²SCAN+rVV10": 38.7, "r²SCAN": 54.6, "PBEsol": 55.2, "LDA": 43.3, "one-shot HSE06": 66.1, "HSE06": 66.5}, "coverage": "3.92 × (3 O replaced by 2 N) per nm²", "energy_of_the_change_from_the_bare_film_eV": {"for": "each (3 O replaced by 2 N)", "r²SCAN+rVV10": 5.454, "r²SCAN": 5.375, "PBEsol": 4.776, "LDA": 5.137, "one-shot HSE06": 4.88, "HSE06": 4.879, "methods_agree_on_the_sign": "yes"}}, "r²SCAN+rVV10_stress": {"about": "The film's stress beyond its crystal's, as the mean of its two faces. It's positive where a face would shrink, and x is along the cell's first axis.", "surface_stress_N_per_m": {"xx": -2.78, "yy": -1.66, "xy": 4.73}}, "r²SCAN+rVV10_polarisation": {"the_crystal's_bound_charge_by_formal_charges": "0.04 e on each face of the cell (3 μC/cm²), positive on the top", "cations'_mean_shift_against_the_anions_along_x_y_and_the_normal_A": {"in_the_crystal": [0.0, -0.288, 0.015], "in_the_film's_middle": [0.005, -0.276, 0.006]}, "about_that_shift": "The film's is the crystal's, plus the mean change in each middle cation's offset from the centre of the 8 anions that are its nearest in the unstrained crystal.", "that_shift_in_the_middle_along_the_crystal's_as_percent_of_it": 96}, "levels_eV": {"the_top's_vacuum_over_the_bottom's": {"r²SCAN+rVV10": -0.14, "r²SCAN": -0.14, "PBEsol": -0.12, "LDA": -0.13, "HSE06": -0.15}, "about_the_edges": "Against the vacuum beside each face. The film's own edges are its last filled and first empty levels, wherever in the film they lie. The crystal's edges are those of the bulk, placed by the mean potential at the middle layers' cations, so they leave out surface states and confinement.", "the_film's_own_edges": {"r²SCAN+rVV10": {"top": {"ionisation_energy": 6.79, "electron_affinity": 3.62}, "bottom": {"ionisation_energy": 6.93, "electron_affinity": 3.76}, "gap": 3.17}, "one-shot HSE06": {"top": {"ionisation_energy": 7.39, "electron_affinity": 3.22}, "bottom": {"ionisation_energy": 7.53, "electron_affinity": 3.35}, "gap": 4.18}, "HSE06": {"top": {"ionisation_energy": 7.4, "electron_affinity": 3.28}, "bottom": {"ionisation_energy": 7.54, "electron_affinity": 3.43}, "gap": 4.11}}, "the_crystal's_edges": {"r²SCAN+rVV10": {"top": {"ionisation_energy": 8.04, "electron_affinity": 3.55}, "bottom": {"ionisation_energy": 8.17, "electron_affinity": 3.69}, "gap": 4.49}, "one-shot HSE06": {"top": {"ionisation_energy": 8.79, "electron_affinity": 3.08}, "bottom": {"ionisation_energy": 8.92, "electron_affinity": 3.22}, "gap": 5.71}, "HSE06": {"top": {"ionisation_energy": 8.78, "electron_affinity": 3.16}, "bottom": {"ionisation_energy": 8.93, "electron_affinity": 3.31}, "gap": 5.62}}, "change_in_the_crystal's_ionisation_energy_from_the_bare_film_as_the_faces'_mean": {"r²SCAN+rVV10": 0.22, "one-shot HSE06": 0.21, "HSE06": 0.22, "methods_agree_on_the_sign": "yes"}}, "r²SCAN+rVV10_structure": {"about": "Coordinations are Hoppe's effective ones, with their weighted bond lengths. An anion's charge is Bader's, with its hydrogens'. A face's anions are those down to 1.2 Å under its outer layer of cations.", "space_group_within_0.05_A": "P1", "its_cut_leaves_two_like_faces": true, "the_crystal": {"coordination": 6.8, "bond_A": 2.139, "bader_charge_e": 2.67, "anions": ["4 O on 3 cations at 2.11 Å, -1.33 e", "4 O on 4 cations at 2.18 Å, -1.34 e"]}, "layers_of_cations_from_the_top": {"coordination": [4.9, 6.1, 6.9, 6.8, 6.0, 4.9], "bond_A": [2.076, 2.131, 2.137, 2.136, 2.128, 2.076], "bader_charge_e": [2.46, 2.57, 2.67, 2.67, 2.57, 2.46]}, "spacings_between_them_A": [2.471, 2.597, 2.629, 2.593, 2.473], "their_changes_from_the_crystal's_percent": [-5.8, -1.0, 0.2, -1.2, -5.8], "each_face's_anions_and_any_foreign_ones_inside": {"top": ["2 N on 4 cations at 2.18 Å, -1.72 e", "2 O on 2 cations at 2.01 Å, -1.29 e"], "bottom": ["2 N on 4 cations at 2.18 Å, -1.72 e", "2 O on 2 cations at 2.01 Å, -1.29 e"]}, "cell_A": [[5.039, 0.0, 0.0], [0.0, 5.061, 0.0], [0.0, 0.0, 29.1]], "fractional_positions": {"O": "0.4975 0.4816 0.7594; 0.0100 0.9915 0.7386; 0.5075 0.4935 0.6727; 0.0694 0.0549 0.6140; 0.5235 0.4544 0.5895; 0.5343 0.9575 0.5856; 0.0396 0.5458 0.5743; 0.9246 0.0615 0.5200; 0.4421 0.4509 0.5031; 0.4442 0.9542 0.4973; 0.9185 0.5601 0.4786; 0.0326 0.0542 0.4241; 0.5342 0.4591 0.4147; 0.5186 0.9626 0.4108; 0.0752 0.5608 0.3847; 0.5132 0.0047 0.3273; 0.0048 0.5073 0.2613; 0.5102 0.0009 0.2406", "Zr": "0.7368 0.7155 0.7208; 0.2691 0.7095 0.6318; 0.7201 0.7004 0.5387; 0.2549 0.7042 0.4484; 0.7372 0.7421 0.3631; 0.2811 0.7747 0.2809", "Hf": "0.2765 0.2614 0.7177; 0.7338 0.2325 0.6369; 0.2579 0.2010 0.5515; 0.7175 0.2021 0.4612; 0.2728 0.2178 0.3683; 0.7418 0.2288 0.2805", "N": "0.5160 0.9888 0.6809; 0.0032 0.4935 0.6783; 0.0104 0.0123 0.3213; 0.5157 0.4973 0.3194"}}, "notes_on_the_results": {"doubts": ["The bare film that its change counts from is only metastable, 0.04 J/m² over one that has left the phase, in r²SCAN+rVV10."]}, "run_times": ["a crystal's r²SCAN+rVV10 relaxation in VASP, with steps from PET-MAD, 5 runs (12 to 24 atoms): 246 to 776 s each on 16 vCPUs (AMD EPYC, Intel Xeon).", "a search of the faces with the learned potential PET-MAD, 5 runs (34 to 36 atoms): 199 to 308 s each on 16 vCPUs (AMD EPYC, Intel Xeon).", "a film's r²SCAN+rVV10 relaxation in VASP, with steps from PET-MAD, 8 runs (34 to 36 atoms): 484 to 753 s each on 16 vCPUs (AMD EPYC, Intel Xeon).", "relaxations with the learned potential PET-MAD, 5 runs (34 to 36 atoms): 22 to 48 s each on 8 vCPUs (Intel Xeon).", "a film's single points in VASP, in r²SCAN+rVV10, r²SCAN, PBEsol and the LDA, with Bader's charges by critic2, 2 runs (34 to 36 atoms): 370 to 488 s each on 16 vCPUs (AMD EPYC, Intel Xeon).", "a film's one-shot HSE06 single point in VASP, after one in r²SCAN+rVV10, 2 runs (34 to 36 atoms): 330 to 352 s each on 16 vCPUs (AMD EPYC).", "a film's HSE06 single point in VASP, after one in r²SCAN+rVV10, 2 runs (34 to 36 atoms): 1,780 to 2,091 s each on 32 vCPUs (AMD EPYC).", "a crystal's single points in VASP, in r²SCAN+rVV10, r²SCAN, PBEsol and the LDA, with Bader's charges by critic2 (12 atoms): 170 s on 8 vCPUs (AMD EPYC).", "a crystal's one-shot HSE06 single point in VASP, after one in r²SCAN+rVV10, 3 runs (12 atoms): 130 to 210 s each on 8 vCPUs (AMD EPYC).", "a crystal's HSE06 single point in VASP, after one in r²SCAN+rVV10 (12 atoms): 836 s on 16 vCPUs (AMD EPYC).", "a crystal's single points in VASP, in r²SCAN+rVV10, r²SCAN, PBEsol and the LDA, with Bader's charges by critic2, 2 runs (12 atoms): 169 to 322 s each on 16 vCPUs (AMD EPYC).", "a crystal's HSE06 single point in VASP, after one in r²SCAN+rVV10, 2 runs (12 atoms): 929 to 1,161 s each on 32 vCPUs (AMD EPYC).", "a molecule's r²SCAN+rVV10 relaxation in VASP, and its single points in the other functionals, 2 runs (3 to 4 atoms): 344 to 457 s each on 16 vCPUs (AMD EPYC, Intel Xeon)."]}